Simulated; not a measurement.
{"formula": "LaV2O6(IO3)", "space_group": "Pbcm", "property": "point defect", "of": {"defect": "Tm on La's site"}, "method": {"name": "r²SCAN supercell at one k-point, searched from several starting structures in PBEsol, relaxed in VASP, given its energies by single points in our DFT code, corrected for its size, and set against HSE06's band edges, with the 4f electrons of Tm held in the core, as many as Tm³⁺ has", "program": "VASP 6.6.1 for the supercells' structures, with our DFT code for their energies, our DFT code for the band edges and the permittivity, and pydefect 0.10.1 for the correction", "known_error": "This sort of defect wasn't checked systematically, but donors' levels deeper than 0.1 eV were 0.4 eV from measured ones on average, and anion vacancies' 0.6 eV; any level at which the 4f shell of Tm gains or loses an electron is missing, and so is any charge that needs one; formation energies were 0.5 eV off for Schottky and Frenkel pairs, nearly all in halides, and a like calculation of neutral oxygen vacancies was 0.8 eV off. All those tests but the oxygen vacancies' had VASP's energies for the supercells, and not our DFT code's. The cells weren't relaxed again in our DFT code, which would usually change the energies only slightly."}, "notes": ["Charges from +2 to −2 were calculated, in a supercell of 104 atoms whose images lie 10.2 Å apart. There, at one mean-value k-point, away from Γ, VASP relaxed 16 defect structures with PBEsol, and then, with r²SCAN, the best at each charge that the defect held. A relaxation stops, often at its first step in the second functional, once it is predicted to gain under 4 meV more in the first or 8 meV in the second, and that gain is counted. One that runs out of steps may have up to 50 meV left. The size correction (after Kumagai and Oba) uses a static permittivity of 12 to 22 by axis.", "The 4f electrons of Tm are held in the core, so any band edge, level or trapping that they would bring is left out.", "The remaining notes are on the crystal's structure and ground state.", "In our tests on thirteen oxides of pentavalent V, the gap in r²SCAN was from 13% narrower than the measured one to 30% wider, and more often wider."], "caution": "Some of these results are doubtful; see the notes after them.", "structure": {"cell": {"a": 7.105, "b": 14.63, "c": 7.285}, "sites": [["La", "4d", 0.1521, 0.0485, 0.25], ["V", "4c", 0.4726, 0.25, 0], ["V", "4d", 0.1789, 0.7711, 0.25], ["I", "4d", 0.2961, 0.4421, 0.25], ["O", "4c", 0.7442, 0.25, 0], ["O", "4d", 0.0095, 0.6951, 0.25], ["O", "4d", 0.0833, 0.8735, 0.25], ["O", "4d", 0.4619, 0.7768, 0.25], ["O", "4d", 0.4773, 0.9953, 0.25], ["O", "8e", 0.1761, 0.5082, 0.0718], ["O", "8e", 0.3404, 0.1591, 0.0416]], "relaxed_in": "r²SCAN", "starting_structure": "a measured one from the Crystallography Open Database"}, "values": {"host_band_gap_eV": 3.95, "stable_charges": null, "transition_levels": null, "formation_energy_with_fermi_level_at_valence_band_top_eV": {"0": 0.66, "-2": 8.82}, "formation_energy_with_fermi_level_in_mid_gap_eV": 0.66, "growth_for_these_energies": {"chemical_potentials_from_elements_at_0_K_eV": {"Tm": -11.3, "La": -11.05}, "in_equilibrium_with": ["solid LaVO₄ from the Materials Project", "solid V₂O₅ from our own calculations", "solid TmVO₄ from the Materials Project"]}}, "ground_state": {"method": "r²SCAN", "program": "our DFT code", "energy_above_hull_meV_per_atom": 0, "magnetic_order": "none"}, "notes_on_the_results": {"notes": ["Aligned by the mean electrostatic potential, HSE06's valence-band top lies 0.61 eV below r²SCAN's, and its conduction-band bottom 0.55 eV above r²SCAN's, whose gap is 2.80 eV with the supercell's settings. These values leave out spin–orbit coupling, which hardly changes the ground state's gap. Unless it is said below, a deep level stays put while those edges move, so its depth changes by that edge's shift.", "The formation energies and levels are from single points in our DFT code with r²SCAN, at the same k-point, on the structures that VASP relaxed: the perfect cell's and the defect's at charges of +2, +1, 0 and −2, and also as the trapped hole distorts it. The elements' energies are our DFT code's too, as the chemical potentials are. The structures, the spins, the orbitals that decide which states count and the relaxation that follows a capture are VASP's. So are r²SCAN's own gap and band edges above, and the energy by which the perfect crystal traps a carrier, which therefore compares only roughly with the energies here. Any other structure's energy is VASP's, plus the two codes' difference at the nearest of those charges. Our DFT code holds the 4f electrons of Tm in the core too, with an f projector that was set by agreement with VASP.", "No negative state was found to be stable in the gap (though the crossing (0/−2) lies only 0.12 eV inside the conduction band).", "At a charge of 0, it has 9 O at 2.27 to 2.74 Å, where La had 9 O at 2.43 to 2.73 Å. At a charge of +1 the defect has the localised hole. 62% of its orbital is on one O, with 17% on another O nearby. The first O's bond to V, of 1.66 Å, lengthens by 0.10 Å, and its bond to Tm, of 2.27 Å, lengthens by 0.09 Å.", "At a charge of +2 it or the atoms near it can rearrange, but the best such structure that was found misses being stable by 0.15 eV where it comes nearest: it has 9 O at 2.22 to 2.70 Å, where La had 9 O at 2.43 to 2.73 Å, and lies 0.3 Å off the site, and 2 O atoms have moved 0.7 to 0.9 Å off their sites, and two O have formed a bond of 1.45 Å.", "By these energies the crystal can't form from I₂ and O₂ at 1000 K and 1 bar (−1.06 eV for I and −1.10 eV for O), so the growth that needs the least of those gases is taken, whether or not it is the best. The competing phases have Tm only as trivalent, so a real phase with another valence could raise the defect's least cost.", "The following capture's numbers are only for information, and aren't settled, since the energy of one of its two charges isn't. At a charge of +1 the defect can capture an electron from the conduction-band bottom, which frees 3.34 eV. The atoms then move, by 4.1 amu^½ Å in mass-weighted distance, and give 0.87 eV to phonons, so the emission peaks at 2.47 eV. Of that relaxation, 0.23 eV is the correction for the cell's size, mostly for the ions' polarisation beyond it. The motion and its forces are only those within the cell. By the forces that set off that motion, the phonons' mean energy is 68 meV, and so the Huang–Rhys factor is 13. That makes the band 0.57 eV wide at half its height in the cold, and 0.62 eV at 300 K. The two states' parabolas cross 1.7 eV up, which is the classical barrier to capture without light. Any error in HSE06's gap passes into these energies.", "These further numbers aren't settled. A state at a charge of −1 isn't counted, since some of the charge is in a band. If it is counted, then by r²SCAN's own states, at +2, +1, 0, −1 and −2, without the trapped one, (0/−1) lies 0.12 eV below the conduction-band bottom. A carrier in a wide orbital is counted from its band edge there, and moves with it from r²SCAN to HSE06. The energy of so spread an electron depends on the cell. At its one k-point, the perfect crystal's lowest empty level lies 0.00 eV above the conduction-band bottom.", "A hole traps itself beside it by 0.59 eV, and in the perfect crystal by 0.57 eV, both by VASP, so the defect hardly binds it, and the energy and levels at a charge of +1 aren't counted.", "These numbers aren't settled, and are only for information. With the Fermi level at the valence-band top, the formation energy came out at 0.20 eV at a charge of +2 and 0.05 eV at +1. A localised carrier's energy is from an orbital of the distorted cell without it, and moves with its band edge from r²SCAN to HSE06. Counted from the valence-band top, the runs put the level (+1/0) at 0.61 eV.", "At a charge of −2, where it isn't stable, the last carriers may be the band's own, which only so small a cell holds near the defect. An electron that might trap itself beside it wasn't sought. Only the nearest neighbours are listed, so longer bonds may be left out. In such a compound of V, HSE06's gap may be too wide as well as too narrow, and the levels' depths err with it. The edges' error also passes into the formation energies of charged states, and of those with a shallow or localised carrier.", "With two or more holes, this defect may have a lower structure than the search found, since the atoms around it can then bond or move in more ways than were tried. So the values that this is likeliest to change aren't given, and the others are for the structures that were found."]}, "run_times": {"this_property": ["Our DFT code, r²SCAN single point (52 atoms, 18 k-points): 28 s on 4 vCPUs (AMD EPYC).", "Our DFT code, HSE06 single point with band energies (52 atoms, 18 k-points, bands at 1 k-point): 7.7 min on 32 vCPUs (AMD EPYC).", "Our DFT code, r²SCAN single point with band energies (52 atoms, 24 k-points, bands at 4 k-points): 16 s on 16 vCPUs (AMD EPYC).", "Our DFT code, r²SCAN DFPT Γ-point phonons, permittivity and Born charges with their ground state (52 atoms, 24 k-points, further k-points of its own for the field's response): 6.4 min on 16 vCPUs (AMD EPYC).", "pydefect, finite-size charge corrections, 27 runs: 2 to 11 s each on 4 vCPUs, summing to 92 s.", "Our DFT code, r²SCAN single point, 5 runs (104 atoms, 1 k-point): from 29 s to 55 s (spin-polarised, charged cell) on 16 vCPUs (Intel Xeon), summing to 3.0 min.", "Our DFT code, r²SCAN single point (104 atoms, 1 k-point): 61 s on 4 vCPUs (Intel Xeon).", "Our DFT code, r²SCAN single point with band energies (52 atoms, 24 k-points, bands at 12 k-points): 3.2 min on 4 vCPUs (Intel Xeon).", "Its runs, timed or not, include those on the perfect crystal, and any on an element, but not those behind its hull of competing phases."]}}